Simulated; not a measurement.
{"formula": "La6Ge2PN", "space_group": "P2_1/c", "property": "relaxed structure and formation energy", "method": {"name": "r²SCAN+rVV10", "program": "dft", "known_error": "On compounds with a large volume per atom in our tests, it missed measured formation enthalpies by 0.06 eV per atom and volumes by 1.7% on average. Its competing phases and elements may have used any of our builds. Put on one zero, their energies agreed within 0.13 meV per atom in nine of ten, but about one magnetic run in fifty ended in another state."}, "notes": ["A learned potential took the relaxation's first steps, and DFT finished it. No distortion of lower symmetry was looked for, except any that an order of spins or orbitals brings, so the crystal may be unstable against one.", "The hull is built from a list of measured and predicted phases of these elements, in the same method. Most of those were relaxed by a learned potential and then loosely by DFT, which in a few left the potential's cell as it was.", "The states at the Fermi level are averaged over about 0.1 eV.", "A label such as La1 counts that element's sites, in the structure's order.", "Our list of phases has no other structure of this formula, so none was compared.", "r²SCAN+rVV10 can give a metal moments that are too large, or that the real one lacks, and can choose the wrong order."], "caution": "Some of these results are doubtful; see the notes after them.", "structure": {"cell": {"a": 6.788, "b": 7.912, "c": 12.511, "beta": 123.48}, "sites": [["La", "4e", 0.1225, 0.1682, 0.443], ["La", "4e", 0.285, 0.7024, 0.4395], ["La", "4e", 0.3938, 0.0341, 0.266], ["Ge", "4e", 0.1921, 0.1082, 0.7548], ["P", "2a", 0, 0, 0], ["N", "2d", 0.5, 0, 0.5]], "relaxed_in": "r²SCAN+rVV10", "before_relaxation": {"source": "a calculated one from the Alexandria database", "space_group": "P2_1/c", "cell": {"a": 6.698, "b": 8.022, "c": 12.35, "beta": 122.74}, "sites": [["La", "4e", 0.12, 0.1716, 0.4437], ["La", "4e", 0.2974, 0.7072, 0.4453], ["La", "4e", 0.3865, 0.0421, 0.265], ["Ge", "4e", 0.1906, 0.1054, 0.7524], ["P", "2a", 0, 0, 0], ["N", "2d", 0.5, 0, 0.5]]}}, "values": {"formation_energy_eV_per_atom": -1.105, "energy_above_hull_meV_per_atom": 42, "cohesive_energy_eV_per_atom": 5.29, "band_gap_eV": 0.0, "states_at_fermi_level_per_eV_per_atom": 0.47, "unenhanced_sommerfeld_coefficient_mJ_per_K2_per_mol_of_atoms": 1.1, "density_g_per_cm3": 6.07, "volume_Å3_per_atom": 28.02, "magnetic_order": "ferromagnetic", "kind_of_order_is_decided_in_this_method": false, "net_moment_μB_per_formula_unit": 3.94, "dimensions_of_bonding": 3, "is_polar": false, "nearest_neighbours_Å": {"La–N": 2.61, "La–P": 2.91, "La–Ge": 3.1}, "neighbours": {"La1": "1 N at 2.61 Å, 1 P at 2.96 Å, 3 Ge (1 at 3.10, 1 at 3.18 and 1 at 3.69 Å) and 7 La at 3.59 to 4.00 Å", "La2": "1 N at 2.65 Å, 1 P at 2.91 Å, 3 Ge (1 at 3.16, 1 at 3.19 and 1 at 3.58 Å) and 9 La at 3.59 to 4.17 Å", "La3": "1 N at 2.61 Å, 1 P at 2.91 Å, 2 Ge at 3.11 and 3.17 Å and 4 La (1 at 3.66, 1 at 3.72 and 2 at 3.73 Å)", "Ge": "8 La (6 at 3.10 to 3.19 and 2 at 3.58 to 3.69 Å) [1 more La at 4.00 Å]", "P": "6 La (4 at 2.91 and 2 at 2.96 Å) [PLa₆ octahedron, angles 84 to 96°]", "N": "6 La (4 at 2.61 and 2 at 2.65 Å) [NLa₆ octahedron, angles 86 to 94°]"}, "lowest_mixture_of_other_formulas": [{"formula": "La4Ge3", "space_group": "I-43d", "share_of_atoms": 0.42, "formation_energy_eV_per_atom": -0.979, "structure_is_by_analogy": true}, {"formula": "La7GeP5", "space_group": "Cmcm", "share_of_atoms": 0.26, "formation_energy_eV_per_atom": -1.586, "structure_is_from": "Alexandria"}, {"formula": "La4N3", "space_group": "R-3m", "share_of_atoms": 0.233, "formation_energy_eV_per_atom": -1.388, "structure_is_from": "OQMD"}, {"formula": "La", "share_of_atoms": 0.087}], "energy_above_that_mixture_meV_per_atom": 42}, "notes_on_the_results": {"notes": ["The formation energy is relative to double hcp La, diamond Ge, black P (measured enthalpies usually start from red P or else from white P, which lies higher) and N₂ molecules.", "The magnetic order is undecided, since the lowest states are too close to rank with confidence."]}, "run_times": {"relaxation_and_ground_state": ["The learned potential PET-MAD, first guess at the structure, which DFT may not use (20 atoms): 11 s on 4 vCPUs (Intel Xeon).", "r²SCAN+rVV10 single point, 57 runs: from 12 s (20 atoms, 24 k-points, spin-polarised) to 6.3 min (20 atoms, 72 k-points, spin-polarised, light settings) on 16 vCPUs, summing to 1.7 h.", "r²SCAN+rVV10 relaxation, 5 runs (20 atoms): from 73 s (72 k-points, 6 steps) to 10 min (72 k-points, spin-polarised, 5 steps) on 16 vCPUs (Intel Xeon), summing to 33 min.", "r²SCAN+rVV10 single point with band energies, 2 runs (20 atoms, 180 k-points, spin-polarised): 89 s (bands at 76 k-points) and 6.3 min (bands at 159 k-points) on 16 vCPUs.", "Together these used 38 vCPU-hours."]}}